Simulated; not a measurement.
{"formula": "HgZnSeS", "space_group": "R3m", "property": "band gap", "method": {"name": "HSE06, without phonons or spin–orbit coupling, but for the values that name the coupling", "program": "dft", "known_error": "In our tests on 150 semiconductors to which it gave 1 to 4 eV, HSE06 missed the measured gap by 0.3 eV on average, and was up to about 1 eV too narrow in ionic ones."}, "notes": ["The change that spin–orbit coupling makes to the gap is from HSE06 made self-consistent with it.", "In our tests on 16 gaps under 4 eV, HSE06 with the coupling was 0.2 eV narrower than measured on average, and it can be 1 eV narrower in an ionic crystal."], "values": {"band_gap_eV": 1.23, "gap_type": "direct", "valence_top_at": "Γ", "conduction_bottom_at": "Γ", "least_direct_gap_eV": 1.23, "band_gap_with_spin_orbit_eV": 1.18, "least_direct_gap_with_spin_orbit_eV": 1.18}, "structure": {"cell": {"a": 4.069, "c": 20.016}, "sites": [["Hg", "3a", 0, 0, 0], ["Zn", "3a", 0, 0, 0.4971], ["Se", "3a", 0, 0, 0.8687], ["S", "3a", 0, 0, 0.3819]], "relaxed_in": "r²SCAN+rVV10", "starting_structure": "a calculated one from the Alexandria database"}, "ground_state": {"method": "r²SCAN+rVV10", "program": "dft", "energy_above_hull_meV_per_atom": 84, "band_gap_eV": 0.61, "band_gap_with_spin_orbit_eV": 0.57, "magnetic_order": "none"}, "run_times": {"this_property": ["HSE06 single point, 2 runs (4 atoms): 5 s (32 k-points) and 11 s (196 k-points) on 16 vCPUs (AMD EPYC).", "HSE06+SOC single point (4 atoms, 32 k-points): 18 s on 16 vCPUs (Intel Xeon).", "Together these used 9.1 vCPU-minutes."]}}